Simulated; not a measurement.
{"formula": "Mg30ZnCrO32", "space_group": "P4/mmm", "property": "effective masses", "method": {"name": "r²SCAN+U without spin–orbit coupling or phonons, as the bare bands' conductivity masses, averaged over each edge's carriers at 300 K", "program": "The DFT code and BoltzTraP2 26.3.1"}, "notes": ["A carrier's mass is the harmonic mean over directions.", "The distance to the next band is the least at one k-point, among the states within 0.1 eV of the edge.", "A density-of-states mass is that of one band with both spins which would hold as many carriers.", "The moments are held in their order, which a real crystal may have lost at 300 K. Another order, even of nearly the same energy, can halve or double a heavy mass.", "Values are capped at 50 mₑ. A heavier mass is only rough, and the interpolation's noise can make it far too light.", "The calculated cell is nearly 32 copies of a smaller one. That folds the bands, so the next band can be the same one, brought from another wavevector.", "These masses can depend strongly on the U, and with the same U two codes differed by a quarter in one of our tests. Real carriers in such a crystal may hop as small polarons, which are left out.", "The remaining notes are on the crystal's structure and ground state.", "In our tests on oxides, the gap in r²SCAN with a U missed measured ones by 0.5 eV on average, and was about as often too wide as too narrow.", "r²SCAN+U can choose the wrong magnetic order, or give one to a crystal that really has none."], "caution": "Some of these results are doubtful; see the notes after them.", "values": {"electron_mass_mₑ": 3.8, "electron_masses_by_direction_mₑ": {"in the ab plane": 3.0, "along c": 9.1}, "electron_density_of_states_mass_mₑ": 1.2, "effective_density_of_conduction_states_at_300_K_per_cm3": 3.3e+19, "distance_to_the_next_conduction_band_of_its_spin_eV": 0.21, "distance_to_the_conduction_bottom_of_the_other_spin_eV": 0.16, "hole_mass_mₑ": 40, "hole_masses_by_direction_mₑ": {"in the ab plane": 27, "along c": "over 50"}, "hole_density_of_states_mass_mₑ": 7.8, "effective_density_of_valence_states_at_300_K_per_cm3": 5.5e+20, "distance_to_the_next_valence_band_of_its_spin_eV": 1.55, "distance_to_the_valence_top_of_the_other_spin_eV": "over 3"}, "structure": {"cell": {"a": 8.446, "c": 8.393}, "sites": [["Mg", "1a", 0, 0, 0], ["Mg", "1c", 0.5, 0.5, 0], ["Mg", "2e", 0, 0.5, 0.5], ["Mg", "2f", 0, 0.5, 0], ["Mg", "4j", 0.25, 0.25, 0], ["Mg", "4k", 0.2492, 0.2492, 0.5], ["Mg", "8s", 0.2497, 0, 0.2501], ["Mg", "8t", 0.2482, 0.5, 0.2507], ["Zn", "1b", 0, 0, 0.5], ["Cr", "1d", 0.5, 0.5, 0.5], ["O", "2g", 0, 0, 0.2465], ["O", "2h", 0.5, 0.5, 0.2531], ["O", "4i", 0, 0.5, 0.248], ["O", "4l", 0.2502, 0, 0], ["O", "4m", 0.2515, 0, 0.5], ["O", "4n", 0.2513, 0.5, 0], ["O", "4o", 0.2406, 0.5, 0.5], ["O", "8r", 0.2501, 0.2501, 0.2502]], "relaxed_in": "r²SCAN+U (U = 1 eV on Cr)", "starting_structure": "a calculated one from the Materials Project"}, "ground_state": {"method": "r²SCAN+U", "program": "dft", "energy_above_hull_meV_per_atom": 28, "magnetic_order": "ferromagnetic", "kind_of_order_is_decided_in_this_method": false}, "notes_on_the_results": {"notes": ["Holes: 26.6 mₑ in the ab plane and 29000 along c, with a harmonic mean of 39.9. Their density-of-states mass, that of one band with both spins which would hold as many carriers as all their valleys do, is 7.83 mₑ. At the edge's own wavevector, the next band of its spin lies 1.61 eV lower. Among the states within 0.1 eV of the edge, that vertical distance falls to about 1.55 eV. The other spin's edge lies about 3.67 eV lower.", "The gap of these bands, 1.44 eV, is well under HSE06's, 2.62, but HSE06 can overstate the gaps of such compounds, so either may be the nearer.", "The remaining notes are on the crystal's structure and ground state.", "The magnetic order is undecided, since the lowest states are too close to rank with confidence. The spins lie 8.4 Å or more apart and hardly couple, so they would be paramagnetic at all but the lowest temperatures.", "The gap depends on the order: in r²SCAN+U and on the same k-points, another state, with opposed spins and no net moment, has a gap that is 0.07 eV wider."], "on_the_method": {"known_error": "We have no test on magnets or on bands as narrow as its electrons' and holes', whose masses depend strongly on the functional and the U, and whose real carriers often hop as small polarons."}}, "run_times": {"this_property": ["r²SCAN+U single point with band energies, 8 runs (64 atoms, 96 k-points, spin-polarised): from 52 s (bands at 18 k-points) to 4.8 min (bands at 160 k-points) on 16 vCPUs (Intel Xeon), summing to 22 min.", "BoltzTraP2, band interpolation and Boltzmann transport (64 atoms, 4 bands, 74 irreducible k-points): 3 s on 4 vCPUs (AMD EPYC).", "Together these used 5.9 vCPU-hours."]}}